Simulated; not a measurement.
{"formula": "Rb2NpPu2Se6", "space_group": "C2/m", "property": "magnetic ordering temperature, exchange couplings and magnons", "method": {"name": "r²SCAN+rVV10 fit to collinear orders' energies, with a classical Monte Carlo", "program": "The DFT code and UppASD 6.0.2", "known_error": "Our tests had too few crystals with such spins to give its error."}, "notes": ["These values belong to the calculated collinear order, which may well not be the real one, and another order would have others.", "The couplings are from the energies of collinear orders, with the relaxed crystal held. 23 runs were made, in cells of up to 22 atoms. The k-meshes have 24 to 48 points.", "The Curie–Weiss temperature is much rougher than an ordering temperature, and can have the wrong sign where couplings compete.", "The remaining notes are on the crystal's structure and ground state.", "A partly filled 5f shell has several states in r²SCAN, and a calculation can end in one that is up to 0.1 eV per atom above the lowest, with another gap and another ranking of the magnetic orders.", "The ground state's moments on neptunium and plutonium are the spins alone, without the orbital moments that spin–orbit coupling brings. The real moments on neptunium and plutonium, and their order, may be quite different, or they may vanish.", "r²SCAN puts the filled 5f levels of neptunium and plutonium too high and the empty ones too low, so the real gap may be much wider than r²SCAN's.", "The ground state's two gaps alone don't show whether spin–orbit coupling has inverted the bands.", "With spin–orbit coupling a gap in r²SCAN+rVV10 is usually too narrow, unless the bands are inverted, so it needn't be nearer the real one than the gap without.", "r²SCAN+rVV10 can choose the wrong magnetic order, or give one to a crystal that really has none."], "caution": "Some of these results are doubtful; see the notes after them.", "values": {"curie_temperature_K": null}, "structure": {"cell": {"a": 7.385, "b": 12.651, "c": 8.357, "beta": 107.25}, "sites": [["Rb", "4g", 0, 0.1691, 0], ["Np", "2c", 0, 0, 0.5], ["Pu", "4h", 0, 0.3336, 0.5], ["Se", "4i", 0.2582, 0, 0.3067], ["Se", "8j", 0.2284, 0.1631, 0.6942]], "relaxed_in": "r²SCAN+rVV10", "starting_structure": "a calculated one from the Alexandria database"}, "ground_state": {"method": "r²SCAN+rVV10", "program": "dft", "energy_above_hull_meV_per_atom": 9, "magnetic_order": "ferromagnetic"}, "notes_on_the_results": {"notes": ["The fit is too poor for any of the figures below to be given as a value. Such a misfit comes from couplings of more than two spins, from orbitals that are filled differently in different orders, or from longer couplings than could be fitted.", "They are fitted to E = −Σ J e·e over pairs of unit vectors, so a positive J favours parallel spins. There are 8 couplings, out to 8.3 Å, which take in those of longer bonds. Of the couplings, 5 are too small to tell from none, and taken as none. The fit has no separate term for 4 bonds within that reach, the shortest at 7.39 Å, so their couplings are either missing or taken in by others. The fit misses the energies by 19 meV per spin, where those energies span 110 meV per spin. The spins are Np 3.0 and Pu 5.0 μB, by the orders' net moments. Spin–orbit coupling is left out, and the functional describes the f moments of Np and Pu badly, so what follows may be far from the truth.", "The chief couplings in meV, each with the first atom's number of such neighbours: Pu–Pu −27.0 (1 at 4.21 Å); Np–Pu +26.3 (2 at 4.22 Å), +18.8 (4 at 4.25 Å).", "All of one atom's couplings add up to: Np +128, Pu +36.9 meV.", "Cooled in UppASD, the model ends in a spiral or canted state, 1.7 meV per spin below this order. That gain is 4.7% of the cooled state's energy. In that state the Pu–Pu pairs at 4.21 Å that are parallel in this order have a mean cosine of −0.02, and the Np–Pu pairs at 4.25 Å that are parallel in this order have a mean cosine of +0.70. The gain is under twice what the fit misses its own energies by, so it doesn't show which state is really lower.", "In a classical Monte Carlo (UppASD) the cooled state orders at 63 K, against 301 K in mean field. That state isn't the collinear order that was calculated. In one direction its order has next to no stiffness, since its layers or chains are hardly coupled or since couplings cancel, and a lone layer or chain of such spins never quite orders. So the Monte Carlo's figure is only an estimate: the temperature at which the order spreads across the finite sample that was simulated, or across one of its layers. Whether and where the real crystal orders would depend on its anisotropy and on quantum fluctuations, which are left out. The Curie–Weiss temperature is +163 K for these classical spins.", "With the same couplings, quantum spins that all had one S would have mean-field and Curie–Weiss temperatures (S + 1)/S times as large as these classical ones. But the model's moments differ in size, and if the real spins do too, no such factor holds."]}, "run_times": {"this_property": ["r²SCAN+rVV10 single point, 23 runs (spin-polarised): from 1.8 min (11 atoms, 48 k-points) to 45 min (22 atoms, 32 k-points) on 16 vCPUs, summing to 5.5 h.", "UppASD, classical Heisenberg Monte Carlo temperature scan with the model's ground state (3 spins and 7 couplings per cell, supercells of some thousands of spins): 49 s on 16 vCPUs (AMD EPYC).", "Together these used 89 vCPU-hours."]}}